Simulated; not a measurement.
{"formula": "CaO", "space_group": "Fm-3m", "property": "sound speeds, the Debye temperature, and rough estimates of the thermal conductivity", "method": {"name": "Christoffel's equation for sound, starting from the crystal as relaxed in optB88-vdW", "program": "VASP 6.6.1", "run_in": "optB88-vdW", "by_quantity": ["Debye temperature, longitudinal speed of sound, transverse speed of sound: optB88-vdW, from the elastic constants"], "in_general": "The elastic constants, from strained cells in the ground state's own method, give the speeds and the Debye temperature. Cahill's model gives the conductivity of a glass, and Slack's formula a rough one for the crystal, with no scattering calculated and the anharmonicity guessed from Poisson's ratio. In our test on 51 measured crystals, with r²SCAN's elastic constants, Slack's was typically off by a factor of 2.6, either way. The ground state's own program gives the stresses. Our own scripts fit the elastic constants to them, and apply the published formulas."}, "values": {"longitudinal_sound_speed_of_a_polycrystal_in_km/s": 8.09, "shear_sound_speed_of_a_polycrystal_in_km/s": 4.87, "Debye_mean_of_the_sound_speeds_in_km/s": 5.39, "highest_sound_speed_in_any_direction_in_km/s": 8.21, "lowest_sound_speed_in_any_direction_in_km/s": 4.77, "acoustic_impedance_of_a_polycrystal_in_MRayl": 27.3, "Debye_temperature_from_the_elastic_constants_in_K": 669, "least_lattice_thermal_conductivity_at_300_K_by_Cahill's_model_in_W/(m_K)": 1.32, "lattice_thermal_conductivity_at_300_K_by_Slack's_formula_in_W/(m_K)": 76.2}, "structure": {"cell": {"a": 4.795}, "sites": [["Ca", "4a", 0, 0, 0], ["O", "4b", 0.5, 0.5, 0.5]], "relaxed_in": "optB88-vdW", "starting_structure": "a measured one from the Crystallography Open Database"}, "notes_on_the_results": {"notes": ["Sound, from the elastic constants by VASP's optB88-vdW: in a polycrystal 8.09 km/s lengthwise and 4.87 in shear, from a bulk modulus of 114 GPa, a shear modulus of 80.2 GPa and a density of 3.38 g/cm³. Its acoustic impedance is 27.3 MRayl.", "The three waves' speeds in km/s are 8.21, 4.77 and 4.77 along a. Over all directions they range from 4.77 to 8.21.", "Debye temperature: 669 K, from a mean speed of 5.39 km/s, which is over the single crystal's directions and weights the slowest waves most.", "Cahill's model gives 1.32 W/(m K) at 300 K for the conductivity that its lattice would have as a glass, which is roughly the least that it could have.", "Slack's formula gives 76 W/(m K) at 300 K, for 2 atoms in the primitive cell and a Grüneisen parameter of 1.35, which is only guessed from Poisson's ratio, 0.22. No scattering of phonons was calculated."]}, "run_times": {"this_calculation": ["The learned potential PET-OMat, finite-difference Hessian to precondition DFT's relaxation, 2 runs (2 atoms): 1 s each on 4 vCPUs (AMD EPYC).", "VASP, optB88-vdW relaxation in a fixed cell for the elastic constants, 2 runs (2 atoms, 9×9×9 k-mesh, 1 step): 19 to 20 s each on 16 vCPUs (AMD EPYC).", "Together these used 11 vCPU-minutes."]}}